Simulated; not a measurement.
{"formula": "HfZr2Mn8Al", "space_group": "P3m1", "property": "electric field gradients and quadrupole couplings", "method": {"name": "r²SCAN", "program": "dft", "known_error": "In our tests on 74 crystals, none a known magnet or with a U, 83 quadrupole couplings lay typically 10% from the measured ones, but small ones can be far off, and in four salts with nearly degenerate d orbitals Fe's Mössbauer splittings were mostly 1.6 to 3 times too large."}, "notes": ["The gradients are for atoms at rest. Vzz is the tensor's principal value of largest size. A coupling is the size of eQVzz/h, for the isotope's tabulated quadrupole moment Q (Stone, IAEA, INDC(NDS)-0833, 2021). A site's number counts its element's sites in the structure's order.", "Spin–orbit coupling is left out, which can move the gradients at and beside Hf. In our tests it moved some heavy elements' by next to nothing, and Bi's in Bi₂Se₃ by over half.", "The remaining notes are on the crystal's structure and ground state.", "A non-collinear magnetic order, of which none was calculated, may be lower.", "r²SCAN can give a metal moments that are too large, or that the real one lacks, and can choose the wrong order.", "r²SCAN's large moments on Mn made several metals' volumes over 5% too large in our tests."], "caution": "Some of these results are doubtful; see the notes after them.", "values": {"sites": {"Hf": {"Vzz_1e21_V_per_m2": -8.18, "asymmetry": 0.42, "isotope": "177Hf", "quadrupole_coupling_size_MHz": 666, "highest_NQR_line_MHz": 140}, "Zr1": {"Vzz_1e21_V_per_m2": -2.16, "asymmetry": 0.45, "isotope": "91Zr", "quadrupole_coupling_size_MHz": 9.18, "highest_NQR_line_MHz": 2.66}, "Zr2": {"Vzz_1e21_V_per_m2": -3.52, "asymmetry": 0.36, "isotope": "91Zr", "quadrupole_coupling_size_MHz": 15.0, "highest_NQR_line_MHz": 4.38}, "Mn1": {"Vzz_1e21_V_per_m2": -2.97, "asymmetry": 0.1, "isotope": "55Mn", "quadrupole_coupling_size_MHz": 23.7, "highest_NQR_line_MHz": 7.09}, "Mn2": {"Vzz_1e21_V_per_m2": -3.51, "asymmetry": 0.16, "isotope": "55Mn", "quadrupole_coupling_size_MHz": 28.0, "highest_NQR_line_MHz": 8.36}, "Mn3": {"Vzz_1e21_V_per_m2": 2.84, "asymmetry": 0.22, "isotope": "55Mn", "quadrupole_coupling_size_MHz": 22.7, "highest_NQR_line_MHz": 6.74}, "Mn4": {"Vzz_1e21_V_per_m2": -3.17, "asymmetry": 0.7, "isotope": "55Mn", "quadrupole_coupling_size_MHz": 25.3, "highest_NQR_line_MHz": 7.03}, "Al": {"Vzz_1e21_V_per_m2": -1.1, "asymmetry": 0.82, "Vzz_axis": "towards a neighbouring Zr", "isotope": "27Al", "quadrupole_coupling_size_MHz": 3.88, "highest_NQR_line_MHz": 1.06}}}, "structure": {"cell": {"a": 5.141, "c": 8.194}, "sites": [["Hf", "1a", 0, 0, 0], ["Zr", "1a", 0, 0, 0.3635], ["Zr", "1b", "1/3", "2/3", 0.5165], ["Mn", "1c", "2/3", "1/3", 0.4343], ["Mn", "1c", "2/3", "1/3", 0.9359], ["Mn", "3d", 0.4953, 0.5047, 0.183], ["Mn", "3d", 0.8379, 0.1621, 0.6915], ["Al", "1b", "1/3", "2/3", 0.8799]], "relaxed_in": "r²SCAN", "starting_structure": "a calculated one, made by putting other elements into a structure from the Materials Project or the Crystallography Open Database and relaxing it with the learned potential PET-OMat"}, "ground_state": {"method": "r²SCAN", "program": "dft", "energy_above_hull_meV_per_atom": 41, "magnetic_order": "antiferromagnetic"}, "notes_on_the_results": {"notes": ["By Löwdin's projections, Al's p orbital along the axis of Vzz holds 0.98 electrons, and the two across it 0.93 each on average. These counts move charge from anions to cations, so they compare only between sites with like neighbours, and to about 0.03 electron. In our tests an imbalance of under 0.2 electron followed the gradient poorly.", "At Hf, Zr1, Zr2, Mn1, Mn2, Mn3 and Mn4, a coarser mesh of k-points may change the gradient by up to a quarter, or by 0.04 × 10²¹ V/m² where it is small.", "The gradients are those of the magnetic state, whose order, uneven filling of the orbitals or slight distortion can give a site a gradient or an asymmetry that the structure's symmetry forbids. Where it makes a site's atoms differ, the largest is given. Vzz runs from +2.35 to +2.84 at Mn3 and from −3.17 to −2.81 at Mn4. An NQR line leaves out the hyperfine field of that order, which would split it.", "Where the asymmetry is near 1, Vzz's sign and axis say little.", "The remaining notes are on the crystal's structure and ground state.", "In its magnetic order, a distortion strains the crystal by up to 1.4% and shifts atoms by up to 0.07 Å, which is averaged out in the structure that is given."]}, "run_times": {"this_property": ["r²SCAN single point with electric field gradients, 2 runs (24 atoms, spin-polarised): 2.0 min (240 k-points) and 6.2 min (480 k-points) on 16 vCPUs (AMD EPYC).", "r²SCAN single point (24 atoms, 240 k-points, spin-polarised): 2.9 min on 16 vCPUs (AMD EPYC).", "Together these used 3.0 vCPU-hours."]}}